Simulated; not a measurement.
{"formula": "LaCuZn2Al", "space_group": "Imm2", "property": "orbital make-up of the electronic states", "method": {"name": "r²SCAN, with Löwdin's projections of the states", "program": "our DFT code", "known_error": "In our tests on 61 crystals, our DFT code and VASP agreed within 0.05 eV on a centre and 1 point on a share nine times in ten, but another choice of orbitals often changes a share by 10 to 60% of itself, and typically moves a centre by 0.1 eV, or by 0.3 for an early metal's d and 0.7 for a metal's p."}, "notes": ["Our DFT code projects the states on free atoms' orbitals, made orthogonal by Löwdin's method, and our own script averages over energy, so counts and shares are approximate.", "A shell's centre is the mean energy of the middle 80% of its filled states, over all its element's atoms, and its marks are the means around their 10% and 90% points. Its count includes its share of the bonds, so a formally empty shell has one too.", "In our tests against measurement (in arXiv:1505.05245 and arXiv:2007.11150), r²SCAN put the d states of Zn and Cd 1.6 to 3.2 eV too high.", "Energies are from the Fermi level, and states are counted down to −12 eV, or −17 for La 5d, Zn 3d and Al 3p. A shell may have gaps between its marks, so its centre is a mean and needn't be a level. Weight in a distant band can pull a mark far out, and the centre too.", "Densities of states are of both spins, and are converged to about 5%, except beside narrow peaks and in dips. Those at the Fermi level are averaged over about 0.1 eV, so beside a steep edge they take in its tail.", "The rest of the states lies in shells that aren't named, such as most elements' outer s, or in no orbital, as between the atoms. Most metals' empty p shells aren't projected on, so their neighbours' counts and shares take in part of that weight.", "The d shell of La is wide enough to take in part of the neighbours' states, so its weight in the filled states and at the Fermi level can be too high.", "The f shell of La is empty in the free atom, so its count is mixed in from other states, and its weight in the filled states and at the Fermi level depends much on the projection."], "values": {"filled_shells": {"La 5d": {"electrons_per_atom": 2.5, "centre_eV": -2.0, "lower_mark_eV": -5.8, "upper_mark_eV": -0.2}, "La 4f": {"electrons_per_atom": 0.2, "centre_eV": -1.48, "lower_mark_eV": -4.5, "upper_mark_eV": -0.2}, "Cu 3d": {"electrons_per_atom": 9.7, "centre_eV": -3.18, "lower_mark_eV": -3.7, "upper_mark_eV": -2.5}, "Zn 3d": {"electrons_per_atom": 9.9, "centre_eV": -7.25, "lower_mark_eV": -7.6, "upper_mark_eV": -6.9}, "Al 3p": {"electrons_per_atom": 2.9, "centre_eV": -2.46, "lower_mark_eV": -6.5, "upper_mark_eV": -0.3}}, "states_at_the_fermi_level_per_eV_per_atom": 0.63, "mean_states_per_eV_per_atom_in_ranges_from_the_fermi_level": {"−1.5 to 0 eV": 0.56, "−0.3 to 0 eV": 0.71, "0 to 0.3 eV": 0.58, "0 to 1.5 eV": 0.37}, "shares_at_the_fermi_level_percent": {"La 5d": 43, "Al 3p": 22, "Cu 3d": 4, "La 4f": 3, "Zn 3d": 1, "the rest": 28}, "states_at_the_fermi_level_per_eV_per_atom_of_its_element": {"La 5d": 1.34, "La 4f": 0.091, "Cu 3d": 0.13, "Zn 3d": 0.015, "Al 3p": 0.67}}, "structure": {"cell": {"a": 4.21, "b": 4.244, "c": 10.662}, "sites": [["La", "2a", 0, 0, 0], ["Cu", "2a", 0, 0, 0.3798], ["Zn", "2a", 0, 0, 0.6135], ["Zn", "2b", 0, 0.5, 0.2536], ["Al", "2b", 0, 0.5, 0.7543]], "relaxed_in": "r²SCAN", "starting_structure": "a calculated one from the Alexandria database"}, "ground_state": {"method": "r²SCAN", "program": "our DFT code", "energy_above_hull_meV_per_atom": 41, "magnetic_order": "none"}, "notes_on_the_results": {"notes": ["Within 1.5 eV of the Fermi level the density of states, per eV and atom and averaged over about 0.1 eV, is highest (0.77) at −0.30 eV. It stays above half of that from −1.53 to +0.53 eV, which reaches beyond those 1.5 eV. Within 1.5 eV of the Fermi level it is lowest (0.20) at +1.15 eV."]}, "run_times": {"this_property": ["Our DFT code, r²SCAN single point with density of states (5 atoms, 9×9×9 k-mesh, 17×17×17 k-mesh for the density of states): 24 s on 16 vCPUs (AMD EPYC)."]}}